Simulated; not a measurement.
{"formula": "LaAg2Au2", "space_group": "I4/mmm", "property": "Bader charges", "method": {"name": "r²SCAN, with Bader's analysis of the density", "program": "our DFT code", "known_error": "In our tests on over 100 crystals, our DFT code's and VASP's mean charges of an element differed by 0.01 e in the median, and by about 0.3 e at most, in perchlorates, where our DFT code's match a calculation with all the electrons."}, "notes": ["A Bader charge is not an oxidation state: in a salt it's usually smaller, and in an alloy it also counts how the atoms share the space.", "Our own script averages the atoms' charges, and gives any maximum of the density on a bond between two like atoms of a non-metal or metalloid to those atoms.", "Electrons between the atoms, as in an electride, count as an atom's unless the density has a maximum there.", "The values leave out spin–orbit coupling."], "values": {"mean_charges_e": {"La": 1.68, "Ag": 0.01, "Au": -0.84}, "mean_basin_volumes_Å3": {"La": 22.2, "Ag": 19.5, "Au": 24.8}}, "structure": {"cell": {"a": 4.074, "c": 13.339}, "sites": [["La", "2a", 0, 0, 0], ["Ag", "4d", 0, 0.5, 0.25], ["Au", "4e", 0, 0, 0.3961]], "relaxed_in": "r²SCAN", "starting_structure": "a calculated one from the Alexandria database"}, "ground_state": {"method": "r²SCAN", "program": "our DFT code", "energy_above_hull_meV_per_atom": 47, "magnetic_order": "none"}, "run_times": {"this_property": ["Our DFT code, r²SCAN single point with Bader charges (5 atoms, 800 k-points): 15 s on 4 vCPUs (AMD EPYC)."]}}